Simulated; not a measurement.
{"step": "Ru(C6H6)(chd)* + O* → Ru(chd)* + cyclo[CH(O)CHCHCHCHCH]*", "covered_by": "O*, 10 in the cell, or 5.9 a nm²", "abbreviations": {"chd": "1,3-cyclohexadiene, C6H8", "C6H6": "benzene, C6H6"}, "face": "Ru(10-15)", "about": "Part of a network of reactions for the thermal atomic layer deposition of Ru on itself. The slab was cut from the crystal at rev-vdW-DF2's lattice (a = 2.711, c = 4.276 Å), and is 7.2 Å thick, with its lowest 50% of atoms held. It has narrow (0001) terraces, between steps of both close-packed sorts. In rev-vdW-DF2's tests of this slab with Cl, CO and an adatom, a finer k-mesh than the energies' moved an energy of adsorption by up to 0.01 eV (0.6%), a wider cell (where the site was the same) by 0.01 eV (0.6%), and more held layers by 0.13 eV (7.0%), where the percentages are of those energies' mean size.", "method": "Plane-wave PAW DFT in our DFT code. rev-vdW-DF2 made the structures and vibrations, from starts that learned potentials proposed, and r²SCAN+rVV10, optB88-vdW and RPBE are single points on those structures. optB88-vdW is close kin to rev-vdW-DF2, so their agreement shows little. RPBE has no dispersion, so it binds large fragments too weakly, to the slab and to each other. A star marks what is adsorbed. Energies are electronic, with no zero-point energy unless they say so. PET-MAD ran with D3 dispersion. The slab is Ru100, with its lowest 50 atoms held, in a cell of 1.69 nm² by 25 Å, with a dipole correction. Its k-mesh is 2×2 shifted for structures and 2×2 shifted for energies, which are extrapolated from a Gaussian smearing of 0.2 eV. Each energy had a search for lower electronic states. rev-vdW-DF2's also tested for a magnet, and the other methods have spin only where it found one. In a bond or a structure the slab's atoms are marked (s) and the layer's (l), and z is from the slab's highest atom under the layer alone. Atoms count as bonded within 1.22 times the sum of their covalent radii plus 0.1 Å, and hollows of different stacking aren't told apart. Wavenumbers are with the slab held still, so by the reduced mass the stretch of a bond to one of its atoms is too low, by up to about half where that atom is much the lighter. The layer is held still too, so the stretch of a heavy atom's bond to one of its light atoms can be several times too low. The layer's copies are spectators, and whatever the equation names is added to them. Every structure has that same count, which stay whole on the slab but are arranged anew, and its energy is taken against the layer alone, as its own search arranged it, which needn't be the lowest way. What is added can squeeze the spectators into the rest of a small cell, which can cost more than on a wide face at this coverage. Only a metal atom that is added, bare or in a complex, may bond to spectators, and not if one of its ligands is their like. Any other bond to one counts as another species, and so as another step. Whether such a layer would form, or last at a process's temperature, isn't tested here. Each reactant and product is at its lowest found, in a cell of its own with the whole layer. But Ru(C6H6)(chd)* was sought by landing the free molecule, so a lower form may lie behind a barrier. A path may pass through such a form, and the values still count from the given one.", "the_layer_alone_in_rev-vdW-DF2": {"copies_by_their_bonds": {"O to 3 Ru": 8, "O to 2 Ru": 2}}, "search": "The learned potential PET-MAD began 64 scans, and refined the lowest. A further search put DFT's top on the clean face among the spectators. Another search began from a low pose of Ru(C6H6)(chd)* that DFT had relaxed. DFT tried only the lowest few paths, and a lower one may exist. Moves between sites, of the spectators too, are taken to be faster than the step.", "known_errors": ["Against 15 barriers of small molecules on Ru, Rh, Ir and NiAl, derived from measurements (three are those of functionals that match molecular beams, one of them RPBE), the mean absolute error was 0.41 eV (46% of the mean size) in rev-vdW-DF2, 0.50 (55%) in r²SCAN+rVV10, 0.35 (39%) in optB88-vdW and 0.16 (18%) in RPBE. On average rev-vdW-DF2 put the 7 from the gas 0.56 eV (77%) too low, the 5 splittings on the surface 0.29 eV (31%) too low and the 3 recombinations 0.28 eV (22%) too high. In rev-vdW-DF2, 29 differences between them of over 0.2 eV (0.87 on average) were 58% off, and 86% had the right sign. So rev-vdW-DF2 missed our pass mark (0.2 eV and 25%, with differences under 50% off and 85% right in sign). RPBE met it. Trends between faces are barely tested. No measured case had a halogen, a precursor or a large ligand, or was on Mo or a silicide.", "In all 26 whole reactions that were checked against tabulated enthalpies (of metal halides, carbonyls and RuO₄), all four methods put the way from the gaseous precursor to the film too far uphill, by a mean 1.6 to 1.9 eV a molecule (47% to 57% of the mean size). Their spread doesn't show this error, and how it's shared among the steps is unknown.", "That check is of clean faces. Among spectators only two values were checked, water's binding among O on Ru and CO's barrier to burning among O on Rh (with 0.44 of a layer, against the measured 0.5), and the mean absolute error was 0.18 eV (20% of the mean size) in rev-vdW-DF2, 0.33 (37%) in r²SCAN+rVV10, 0.18 (21%) in optB88-vdW and 0.27 (30%) in RPBE. These are too few for a pass.", "A lower arrangement may exist. A fragment that is no step's reactant has seldom had such a start.", "Of 161 random states and tops on covered faces, a search twice as long from another seed found one lower by over 0.1 eV for 29 (18%), by 1.12 eV at most, and only a higher one for 25. It found one for 1 of the 2 that had none.", "In 14 random cases with no spin in the narrower cells, VASP's r²SCAN+rVV10 gave the saddles' heights over their two ends within 0.008 eV of this program's on average (1.0% of their mean size), and 0.04 eV at worst."], "outcome": "On the lowest proposed path DFT couldn't converge this step's saddle, so the barrier is only an estimate, which may be too high or too low. The top is no stationary point: DFT relaxed it with its reacting coordinates held where PET-MAD's path was highest, and with springs on any other bond within the adsorbate that was about to part. Its distances from the slab were held too, as a first relaxation slid away from that point or was otherwise unsound. ", "top_above_the_reactants_eV": {"clean": {"r²SCAN+rVV10": 2.46, "optB88-vdW": 2.07, "RPBE": 2.13}}, "in_rev-vdW-DF2": {"apart": {"Ru(C6H6)(chd)*": "Ru to 5 Ru; C to 1 Ru (×4); C to 2 Ru", "O*": "O to 3 Ru"}, "at_the_top": {"bonds_to_the_slab_Å": {"Ru1–Ru(s)": [2.68, 2.68, 2.74, 2.77, 2.85], "C16–Ru(s)": [2.31], "C18–Ru(s)": [2.22], "C26–Ru(s)": [2.43], "O28–Ru(s)": [1.99, 2.04, 2.07]}, "own_bonds_Å": {"Ru1–C2": 2.14, "Ru1–C4": 2.19, "C2–C4": 1.43, "Ru1–C6": 2.28, "C4–C6": 1.42, "C6–C8": 1.51, "C8–C11": 1.53, "Ru1–C14": 2.23, "C2–C14": 1.43, "C11–C14": 1.53, "C16–C18": 1.44, "C18–C20": 1.43, "C20–C22": 1.39, "C22–C24": 1.41, "C16–C26": 1.42, "C24–C26": 1.44}, "bader_charge_e": -0.18, "bader_charges_e": {"Ru1": 0.51, "C2": -0.11, "C4": -0.08, "C6": -0.1, "C8": 0.05, "C11": 0.05, "C14": -0.11, "C16": -0.1, "C18": -0.12, "C20": -0.03, "C22": -0.01, "C24": 0.11, "C26": -0.08, "O28": -0.85}, "work_function_eV": {"the_layer_alone": 5.87, "with_it": 4.94}, "wavenumbers_cm-1": "109i 40 68 73 91 108 110 136 142 174 186 231 273 299 305 331 345 349 413 437 444 512 518 535 567 576 589 666 752 754 803 809 835 843 856 873 900 905 913 929 933 975 979 986 992 1008 1011 1019 1054 1089 1114 1129 1145 1154 1156 1203 1255 1296 1320 1321 1345 1371 1406 1409 1412 1426 1443 1454 1470 1507 2909 2924 2977 3008 3042 3060 3065 3069 3072 3075 3082 3087 3091 3149", "to_the_nearest_spectators_Å": ["Ru1–O(l) 2.01", "H7–O(l) 2.47", "H21–O(l) 2.56"]}}, "notes": ["Some of the clean face's values are from a cell of another width.", "On the clean face, the Ru–C distance is already 2.66 Å in the minimum before the saddle, which is past what counts as a bond. "], "doubts": ["Some of these results are doubtful; see the notes after them."], "notes_on_the_results": {"doubts": ["Ru(C6H6)(chd)* has a ring that lies on the surface, and holds its Ru by only one carbon, so it's well on the way to splitting.", "Ru(C6H6)(chd)* on the clean face has a ring that lies on the slab, and holds its Ru by only one carbon, so it's well on the way to splitting.", "In rev-vdW-DF2 2 of 4 starts of Ru(C6H6)(chd)* on the clean face didn't stay as they were. The lowest of those became Ru(chd)* + C6H6*, 0.92 eV below the given state, which may be short-lived."]}, "run_times": ["a search for a fragment's layers with the learned potential PET-MAD (140 atoms): 4,876 s on 16 vCPUs (AMD EPYC).", "anneals by molecular dynamics, and relaxations with a learned potential, and not DFT (110 atoms): 48 s on one shared H100.", "relaxations with a learned potential, and not DFT (110 atoms): 1 s on one shared H100.", "rev-vdW-DF2 relaxation of a slab in our DFT code, 5 runs (110 atoms): 116 to 188 s each on 16 vCPUs (AMD EPYC).", "rev-vdW-DF2 single point on a slab in our DFT code, with a search for lower electronic states, 4 runs (110 to 138 atoms): 81 to 1,042 s each on 16 vCPUs (AMD EPYC, Intel Xeon).", "a search for a fragment's poses with the learned potential PET-MAD (127 atoms): 1,795 s on 16 vCPUs (AMD EPYC).", "a search for a step's saddles with the learned potential PET-MAD, 4 runs (128 to 138 atoms): 908 to 9,791 s each on 16 vCPUs (AMD EPYC, Intel Xeon).", "a search for a fragment's poses among spectators with the learned potential PET-MAD (137 atoms): 1,637 s on 16 vCPUs (Intel Xeon).", "rev-vdW-DF2 search for a saddle and its ends in our DFT code, with the learned potential PET-MAD choosing the steps, 2 runs (138 atoms): 17,915 to 27,592 s each on 16 vCPUs (Intel Xeon).", "r²SCAN+rVV10 single point on a slab in our DFT code, with a search for lower electronic states, 2 runs (110 to 138 atoms): 327 to 335 s each on 16 vCPUs (AMD EPYC).", "optB88-vdW single point on a slab in our DFT code, with a search for lower electronic states, 2 runs (110 to 138 atoms): 96 to 113 s each on 16 vCPUs (AMD EPYC).", "RPBE single point on a slab in our DFT code, with a search for lower electronic states, 2 runs (110 to 138 atoms): 61 to 87 s each on 16 vCPUs (AMD EPYC).", "rev-vdW-DF2 relaxation of a held top in our DFT code, with the learned potential PET-MAD choosing the steps (138 atoms): 481 s on 16 vCPUs (Intel Xeon).", "rev-vdW-DF2 force constants of an adsorbate by finite differences in our DFT code, 5 runs (138 atoms): 1,160 to 3,248 s each on 16 vCPUs (AMD EPYC, Intel Xeon)."]}